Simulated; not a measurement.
{"formula": "AgCrS2", "space_group": "R-3m", "property": "magnetic ordering temperature, exchange couplings and magnons", "method": {"name": "r²SCAN fit to collinear orders' energies, with a classical Monte Carlo", "program": "The DFT code and UppASD 6.0.2", "known_error": "On insulators in our tests, it came within a quarter of the measured ordering temperature for 8 of 17, and was mostly too high."}, "notes": ["The couplings are from the energies of collinear orders, with the relaxed crystal held. 14 runs were made, in cells of up to 16 atoms. The k-meshes have 32 to 100 points.", "The magnons are from linear spin-wave theory without anisotropy.", "The Curie–Weiss temperature is much rougher than an ordering temperature, and can have the wrong sign where couplings compete.", "A coupling's neighbours are the number of such pairs that an atom of its first site has, on average.", "With the same couplings, quantum spins S would have mean-field and Curie–Weiss temperatures (S + 1)/S times as large as these classical ones.", "For Cr, Mn, Fe and Ni, r²SCAN's couplings are about 1.2 to 2.2 times too strong (judging by Alaei et al., arXiv:2504.15764). Classical spins order too low, which partly hides that in the temperature.", "The remaining notes are on the crystal's structure and ground state.", "r²SCAN can choose the wrong magnetic order, or give one to a crystal that really has none."], "caution": "Some of these results are doubtful; see the notes after them.", "structure": {"cell": {"a": 3.528, "c": 21.802}, "sites": [["Ag", "3a", 0, 0, 0], ["Cr", "3b", 0, 0, 0.5], ["S", "6c", 0, 0, 0.1083]], "relaxed_in": "r²SCAN", "starting_structure": "a calculated one from the Alexandria database"}, "values": {"neel_temperature_K": 62, "mean_field_temperature_K": 122, "curie_weiss_temperature_K": 94, "model_keeps_the_order": true, "magnon_bandwidth_meV": 36, "fastest_magnon_speed_km_per_s": 2.6, "slowest_magnon_speed_km_per_s": 0.69, "mean_spins_with_what_they_induce_μB": {"Cr": 3.0}, "chief_couplings": [{"pair": "Cr–Cr", "distance_Å": 3.53, "neighbours": 6, "spins": "parallel", "J_meV": 6.04}, {"pair": "Cr–Cr", "distance_Å": 6.11, "neighbours": 6, "spins": "parallel", "J_meV": 0.34}, {"pair": "Cr–Cr", "distance_Å": 7.06, "neighbours": 6, "spins": "parallel", "J_meV": -1.73}, {"pair": "Cr–Cr", "distance_Å": 7.55, "neighbours": 6, "spins": "opposed", "J_meV": -0.6}]}, "measured": ["Measured on AgCrS2 (R3m): Curie-Weiss temperature -55 K.", "Measured on AgCrS2 (R3m): Néel temperature 40 K.", "Measured on AgCrS2 (R3m): Néel temperature 41.6 K (by neutron diffraction and magnetic susceptibility, on a polycrystal)."], "ground_state": {"method": "r²SCAN", "program": "dft", "energy_above_hull_meV_per_atom": 0, "magnetic_order": "antiferromagnetic"}, "notes_on_the_results": {"notes": ["They are fitted to E = −Σ J e·e over pairs of unit vectors, so a positive J favours parallel spins. There are 4 couplings, out to 7.5 Å, which take in those of longer bonds. The fit misses the energies by 0.43 meV per spin, where those energies span 28 meV per spin. So large a misfit could hide weak couplings that matter, so the results are rough.", "All of one atom's couplings add up to: Cr +31.5 meV. In such a sum each counts as positive where it favours this order. In the model, parallel spins lie 3.6 meV per spin above this order, with the structure held.", "In the model this order is stable against every small turn, so no spiral, canting or other order lies lower.", "The remaining notes are on the crystal's structure and ground state.", "Without a U, the gap in r²SCAN of a compound with moments on an open d shell can be several times too narrow."]}, "run_times": {"this_property": ["r²SCAN single point, 14 runs (spin-polarised): from 7 s (8 atoms, 100 k-points) to 23 s (16 atoms, 48 k-points) on 4 vCPUs (AMD EPYC), summing to 3.3 min.", "UppASD, classical Heisenberg Monte Carlo temperature scan with the model's ground state and spin waves (2 spins and 24 couplings per cell, supercells of some thousands of spins): 17 s on 16 vCPUs (Intel Xeon).", "Together these used 18 vCPU-minutes."]}}